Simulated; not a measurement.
{"formula": "C10H5F3N4S", "space_group": "P-1", "property": "relaxed structure and formation energy", "method": {"name": "r²SCAN+rVV10", "program": "dft", "known_error": "On molecular and organic crystals with hydrogen in our tests, none with a Hubbard U, it put 14 formation energies 0.1 eV per atom below their measured enthalpies, and made volumes 5% too small, on average. Its competing phases and elements may have used any of our builds. Put on one zero, their energies agreed within 0.13 meV per atom in nine of ten, but about one magnetic run in fifty ended in another state."}, "notes": ["The hull is built from a list of measured and predicted phases of these elements, in the same method. Most of those were relaxed by a learned potential and then loosely by DFT, which in a few left the potential's cell as it was.", "The formation energy leaves out zero-point energy, which matters with so much hydrogen, and in our tests those of compounds rich in N–H bonds lay 0.06 to 0.19 eV per atom below their measured enthalpies.", "The cohesive energy is relative to free atoms, and not to free molecules.", "An organic compound can lie far above the hull and still keep, since its bonds change only over high barriers.", "The groups are judged by their atoms' distances, and leave out bonds to metals.", "A label such as C1 counts that element's sites, in the structure's order.", "The formation energy is relative to graphite, H₂ molecules, N₂ molecules, orthorhombic S₈ and F₂ molecules.", "Our list of phases has no other structure of this formula, so none was compared.", "In a crystal of molecules, the gap in r²SCAN+rVV10 was typically 35 to 45% narrower than by G₀W₀ in our tests."], "structure": {"cell": {"a": 7.059, "b": 7.776, "c": 9.65, "alpha": 109.05, "beta": 88.63, "gamma": 100.98}, "sites": [["C", "2i", 0.0037, 0.3493, 0.2126], ["C", "2i", 0.0009, 0.7742, 0.0528], ["C", "2i", 0.0849, 0.6759, 0.9217], ["C", "2i", 0.1687, 0.1599, 0.9605], ["C", "2i", 0.1685, 0.2817, 0.2256], ["C", "2i", 0.1928, 0.8801, 0.4917], ["C", "2i", 0.2392, 0.7476, 0.1915], ["C", "2i", 0.2484, 0.1841, 0.0952], ["C", "2i", 0.2495, 0.3098, 0.3651], ["C", "2i", 0.2571, 0.6096, 0.942], ["H", "2i", 0.0479, 0.7985, 0.4611], ["H", "2i", 0.1965, 0.0249, 0.5048], ["H", "2i", 0.2441, 0.8697, 0.5935], ["H", "2i", 0.3019, 0.4633, 0.7261], ["H", "2i", 0.4592, 0.4568, 0.861], ["N", "2i", 0.0778, 0.8097, 0.1882], ["N", "2i", 0.3084, 0.3355, 0.4824], ["N", "2i", 0.3307, 0.6498, 0.0774], ["N", "2i", 0.3473, 0.5069, 0.8326], ["S", "2i", 0.3581, 0.7847, 0.3574], ["F", "2i", 0.071, 0.5593, 0.6629], ["F", "2i", 0.2487, 0.0655, 0.8403], ["F", "2i", 0.4005, 0.1107, 0.1044]], "relaxed_in": "r²SCAN+rVV10", "before_relaxation": {"source": "a measured one from the Crystallography Open Database", "space_group": "P-1", "cell": {"a": 7.224, "b": 8.03, "c": 9.887, "alpha": 110.1, "beta": 90.35, "gamma": 98.94}, "sites": [["C", "2i", 0.0034, 0.3479, 0.2103], ["C", "2i", 0.004, 0.7724, 0.0494], ["C", "2i", 0.0845, 0.6737, 0.9218], ["C", "2i", 0.1618, 0.1602, 0.9645], ["C", "2i", 0.1646, 0.2807, 0.2235], ["C", "2i", 0.1991, 0.8813, 0.4841], ["C", "2i", 0.2358, 0.7413, 0.1882], ["C", "2i", 0.2405, 0.1843, 0.0953], ["C", "2i", 0.2469, 0.3074, 0.3635], ["C", "2i", 0.2531, 0.6061, 0.9431], ["H", "2i", 0.074, 0.8144, 0.4597], ["H", "2i", 0.1998, 0.0014, 0.485], ["H", "2i", 0.2412, 0.8858, 0.5777], ["H", "2i", 0.299, 0.478, 0.748], ["H", "2i", 0.4384, 0.4657, 0.8543], ["N", "2i", 0.0799, 0.8062, 0.1845], ["N", "2i", 0.3049, 0.3313, 0.4768], ["N", "2i", 0.3251, 0.6421, 0.0764], ["N", "2i", 0.3404, 0.5047, 0.8359], ["S", "2i", 0.3535, 0.7734, 0.3524], ["F", "2i", 0.0699, 0.561, 0.6669], ["F", "2i", 0.2386, 0.065, 0.8453], ["F", "2i", 0.3943, 0.114, 0.1065]]}}, "values": {"formation_energy_eV_per_atom": -0.235, "energy_above_hull_meV_per_atom": 296, "cohesive_energy_eV_per_atom": 5.18, "band_gap_eV": 2.51, "gap_is_direct": false, "least_direct_gap_eV": 2.6, "density_g_per_cm3": 1.83, "volume_Å3_per_atom": 10.68, "magnetic_order": "none", "covalent_groups_of_non_metals_per_formula_unit": {"C10H5F3N4S": 1}, "dimensions_of_bonding": 0, "is_polar": false, "nearest_neighbours_Å": {"H–N": 1.01, "C–H": 1.09, "C–N": 1.16, "C–F": 1.33, "C–C": 1.37, "C–S": 1.74}, "neighbours": {"C1, C4 and C8": "1 F at 1.33 Å and 2 C at 1.37 to 1.41 Å", "C2": "1 N at 1.35 Å and 2 C at 1.41 and 1.43 Å", "C3 and C5": "3 C at 1.39 to 1.45 Å", "C6": "3 H at 1.09 Å and 1 S at 1.79 Å", "C7": "2 N at 1.32 and 1.35 Å (128° apart) and 1 S at 1.74 Å", "C9": "1 N at 1.16 Å and 1 C at 1.41 Å (N–C–C 177°)", "C10": "2 N at 1.33 Å and 1 C at 1.45 Å", "H1, H2 and H3": "1 C at 1.09 Å", "H4": "1 N at 1.01 Å, facing 1 F at 2.10 Å (N–H···F 120°)", "H5": "1 N at 1.02 Å, facing 1 N at 2.02 Å (N–H···N 177°)", "N1 and N3": "2 C at 1.32 to 1.35 Å (115 to 119° apart)", "N2": "1 C at 1.16 Å", "N4": "2 H at 1.01 and 1.02 Å (119° apart) and 1 C at 1.33 Å", "S": "2 C at 1.74 and 1.79 Å (103° apart)", "F1, F2 and F3": "1 C at 1.33 Å"}, "lowest_mixture_of_other_formulas": [{"formula": "C", "share_of_atoms": 0.433}, {"formula": "NH4(HF)3F", "space_group": "R3c", "share_of_atoms": 0.373, "formation_energy_eV_per_atom": -1.365, "structure_is_from": "the Materials Project"}, {"formula": "N2", "space_group": "P4_2/mnm", "share_of_atoms": 0.143, "formation_energy_eV_per_atom": -0.047, "structure_is_from": "the Materials Project"}, {"formula": "S", "share_of_atoms": 0.043}, {"formula": "CF4", "space_group": "C2/c", "share_of_atoms": 0.008, "formation_energy_eV_per_atom": -2.036, "structure_is_from": "the Materials Project"}], "energy_above_that_mixture_meV_per_atom": 296}, "measured": ["Measured at an unlisted temperature: a = 7.224 Å, b = 8.030 Å, c = 9.887 Å, α = 110.10°, β = 90.35° and γ = 98.94° (Liu et al., ACS omega, 2018; COD 4516008). The relaxed volume is 7.5% smaller. In the measured cell, the relaxed fractional coordinates put every atom but H within 0.10 Å of its measured place, and every H within 0.24 Å. A measured place of H is often rough, above all where it was found with X-rays, which hardly see H and put it too near the atom that it is bonded to.", "Measured: volume 11.54 Å³/atom (293 K, diffraction)."], "notes_on_the_results": {"notes": ["DFT reaches this structure both by itself and after a learned potential has taken the relaxation's first steps. No distortion of lower symmetry was looked for, except any that an order of spins or orbitals brings, so the crystal may be unstable against one.", "Its volume ends 8% smaller than in the measured structure from which it began. The calculation leaves out thermal and zero-point expansion.", "The strongest bonds, judged by their lengths, form separate C₁₀H₅N₄SF₃ groups, and the shortest contact between those is H–N at 2.02 Å. Between atoms other than H it is F–F at 2.74 Å.", "No moments survive from a start with parallel spins.", "The band gap is indirect, from the zone-boundary point k = (0.5, −0.5, 0.5) to the zone-boundary point k = (0, 0.5, −0.5). The least direct gap lies at a point near k = (0.08, −0.43, 0.53). Here k is in the reciprocal axes of the conventional cell."]}, "run_times": {"relaxation_and_ground_state": ["The learned potential PET-MAD, first guess at the structure, which DFT may not use (46 atoms): 40 s on 4 vCPUs (AMD EPYC).", "r²SCAN+rVV10 single point, 2 runs (46 atoms, 24 k-points, spin-polarised): 13 to 21 s each on 16 vCPUs (AMD EPYC).", "r²SCAN+rVV10 relaxation, 5 runs (46 atoms): from 13 s (24 k-points, 2 steps) to 49 s (24 k-points, 15 steps) on 16 vCPUs (AMD EPYC), summing to 2.0 min.", "r²SCAN+rVV10 single point with band energies, 3 runs (46 atoms, 24 k-points): from 11 s (bands at 30 k-points) to 36 s (bands at 107 k-points) on 16 vCPUs (AMD EPYC), summing to 63 s.", "Together these used 61 vCPU-minutes."]}}